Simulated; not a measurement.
{"formula": "Ca3FeAlZr2SiO12", "space_group": "I-42d", "property": "magnetic ground state among collinear orders", "method": {"name": "r²SCAN+U (U = 2.5 eV on Fe)", "program": "dft", "known_error": "On oxides and halides with a U in our tests, it told rightly whether a magnet has a net moment or is an antiferromagnet in 158 of 184, missed measured ordered moments by 0.3 μB on average, and gave an order to 10 of 11 that really have none. Its competing phases and elements may have used any of our builds. Put on one zero, their energies agreed within 0.13 meV per atom in nine of ten, but about one magnetic run in fifty ended in another state."}, "notes": ["The moments are spins alone, and a site's is that within a sphere whose radius is about 0.4 of its atom's shortest bond.", "A label such as O1 counts that element's sites, in the structure's order.", "In our tests on oxides, the gap in r²SCAN with a U missed measured ones by 0.5 eV on average, and was about as often too wide as too narrow."], "caution": "Some of these results are doubtful; see the notes after them.", "values": {"magnetic_order": "antiferromagnetic", "kind_of_order_is_decided_in_this_method": true, "net_moment_μB_per_formula_unit": 0.0, "site_moments_μB": {"Fe": [3.78, -3.78], "O1": [0.14, -0.14], "O5": [0.14, -0.14]}, "list_of_orders": [{"order": "the ground state's order (spins opposed in all of the Fe–Fe pairs at 5.88 Å, none at 6.96 Å and none at 7.05 Å)", "energy_meV_per_magnetic_atom": -8.7}, {"order": "spins opposed in half of the Fe–Fe pairs at 5.88 Å, all at 6.96 Å and all at 7.05 Å", "energy_meV_per_magnetic_atom": -4.7}, {"order": "spins opposed in half of the Fe–Fe pairs at 5.88 Å, none at 6.96 Å and all at 7.05 Å", "energy_meV_per_magnetic_atom": -4.6}, {"order": "spins opposed in half of the Fe–Fe pairs at 5.88 Å, all at 6.96 Å and none at 7.05 Å", "energy_meV_per_magnetic_atom": -4.5}, {"order": "parallel spins", "energy_meV_per_magnetic_atom": 0}]}, "structure": {"cell": {"a": 12.604, "c": 12.425}, "sites": [["Ca", "8c", 0, 0, 0.2501], ["Ca", "8d", 0.123, 0.25, 0.125], ["Ca", "8d", 0.6264, 0.25, 0.125], ["Fe", "8d", 0.3744, 0.25, 0.125], ["Al", "8d", 0.8746, 0.25, 0.125], ["Zr", "16e", -0.0004, 0.248, 0.8752], ["Si", "4a", 0, 0, 0], ["Si", "4b", 0, 0, 0.5], ["O", "16e", 0.0266, 0.1893, 0.721], ["O", "16e", 0.0342, 0.6981, 0.029], ["O", "16e", 0.0427, 0.0938, 0.4192], ["O", "16e", 0.0478, 0.5903, 0.3317], ["O", "16e", 0.153, 0.7252, 0.8196], ["O", "16e", 0.1531, 0.2161, 0.923]], "relaxed_in": "r²SCAN+U (U = 2.5 eV on Fe)", "starting_structure": "a calculated one from the Materials Project"}, "ground_state": {"method": "r²SCAN+U", "program": "dft", "energy_above_hull_meV_per_atom": 0}, "notes_on_the_results": {"notes": ["By their coarse meshes of k-points, the list's energies can be several meV off.", "Spins are opposed in all of the Fe–Fe pairs at 5.88 Å and in none at 6.96 Å. The spins form alternating (001) layers, 3.1 Å apart.", "This is the lowest state found from seven collinear starts. The list's distances and energies, per Fe, are from rougher runs with fewer k-points, on the structure relaxed from parallel spins. With the full k-points, and relaxed only where that promised a gain, this state lies 8.7 meV per Fe below parallel spins. Relaxing this order promised next to no gain, so its structure is the one to which the parallel start relaxed. The list leaves out further states, from −4.5 up."]}}